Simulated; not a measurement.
{"formula": "VRuAs", "space_group": "F-43m", "property": "Seebeck coefficient against doping and temperature", "of": {"carriers": "holes"}, "method": {"name": "Boltzmann equation at a constant relaxation time, on r²SCAN's bands with spin–orbit coupling", "program": "The DFT code and BoltzTraP2 26.3.1", "known_error": "In our tests on 18 doped crystals with gaps under 1 eV in r²SCAN, it missed 76 measured coefficients by 24 μV/K in the median, and nine in ten by under 100."}, "notes": ["BoltzTraP2 interpolated the bands from 167 k-points that symmetry leaves distinct, and misses further points near the edges by about 1 meV.", "The undoped values hang on the gap, and the coefficient above all on the assumption that electrons and holes have the same relaxation time. At 300 K they hold only for a perfect crystal, since a real one's defects can outnumber so few carriers.", "Each mass is that of one parabolic band with as many holes and the same conductivity or Seebeck coefficient. Those are of the holes alone, and count the undoped crystal's own among them.", "While one sign of carrier conducts, the coefficient depends on how the relaxation time changes with energy, and not on its length. The second set of values has scattering in proportion to the density of states, which in doped crystals missed measurements by more, nearly always falling short, and sometimes had the wrong sign.", "Doping only moves the Fermi level in the static crystal's bands, which is crude at 10²¹ per cm³. Phonon drag and polarons are left out, and whether the crystal can be so doped or so heated isn't calculated."], "caution": "Some of these results are doubtful; see the notes after them.", "structure": {"cell": {"a": 5.75}, "sites": [["V", "4a", 0, 0, 0], ["Ru", "4c", 0.25, 0.25, 0.25], ["As", "4b", 0.5, 0.5, 0.5]], "relaxed_in": "r²SCAN", "starting_structure": "a calculated one from the Open Quantum Materials Database"}, "values": {"net_doping_per_cm3": [1e+18, 1e+19, 1e+20, 1e+21], "seebeck_coefficient_microvolt_per_K": {"300 K": [632, 435, 245, 89], "600 K": [38, 418, 335, 156], "900 K": [-24, 44, 322, 208]}, "seebeck_coefficient_with_scattering_by_density_of_states_microvolt_per_K": {"300 K": [554, 360, 182, 56], "600 K": [-255, 166, 269, 104], "900 K": [-174, -144, 164, 139]}, "conductivity_over_relaxation_time_1e18_per_ohm_m_s": {"300 K": [0.034, 0.34, 3.4, 33], "600 K": [0.22, 0.39, 3.3, 31], "900 K": [1.8, 1.8, 3.4, 29]}, "undoped_seebeck_coefficient_microvolt_per_K": {"300 K": -128, "600 K": -47, "900 K": -32}, "undoped_seebeck_coefficient_with_scattering_by_density_of_states_microvolt_per_K": {"300 K": -558, "600 K": -291, "900 K": -177}, "undoped_conductivity_over_relaxation_time_1e18_per_ohm_m_s": {"300 K": 0.0012, "600 K": 0.23, "900 K": 1.8}, "undoped_carriers_of_each_sign_per_cm3": {"300 K": 1.4e+16, "600 K": 2.9e+18, "900 K": 2.6e+19}, "fermi_level_below_the_valence_band_top_eV": {"300 K": [-0.12, -0.06, 0.01, 0.12], "600 K": [-0.24, -0.18, -0.06, 0.1], "900 K": [-0.25, -0.24, -0.14, 0.06]}, "conductivity_mass_in_electron_masses": {"300 K": [0.83, 0.83, 0.83, 0.85], "600 K": [0.86, 0.86, 0.86, 0.9], "900 K": [0.93, 0.93, 0.94, 0.98]}, "seebeck_mass_in_electron_masses": {"300 K": [2.9, 2.9, 3.0, 3.2], "600 K": [3.1, 3.1, 3.2, 3.2], "900 K": [3.3, 3.3, 3.3, 3.4]}, "highest_power_factor_over_relaxation_time_1e10_W_per_m_K2_s": {"300 K": 28, "600 K": 77, "900 K": 120}, "doping_at_that_power_factor_per_cm3": {"300 K": 5e+20, "600 K": 1e+21, "900 K": 1e+21}, "seebeck_coefficient_at_that_power_factor_microvolt_per_K": {"300 K": 129, "600 K": 156, "900 K": 208}, "gap_of_these_bands_eV": 0.43}, "ground_state": {"method": "r²SCAN", "program": "dft", "energy_above_hull_meV_per_atom": 0, "magnetic_order": "none"}, "notes_on_the_results": {"notes": ["The undoped crystal's own electrons and holes change the coefficient by 10 μV/K or more up to 10¹⁹ per cm³ at 600 K and up to 10²⁰ at 900 K, and the second set's often at heavier doping and lower temperature too. Those values, of which some even have their sign reversed, hang on the gap, and on giving electrons and holes the same relaxation time. r²SCAN usually makes a gap too narrow. HSE06 gives these bands a gap of 1.08 eV.", "The bands have a gap of 0.43 eV, against a gap of 0.44 eV without spin–orbit coupling.", "Within 0.3 eV of their top, the valence bands have maxima at L (4 valleys) and at L (4 valleys, 0.03 eV lower). Valleys with a barrier of under 15 meV between them count as one.", "The highest power factor is sought among the dopings of 10¹⁷ to 10²¹ per cm³ that give the coefficient the carriers' own sign, and leave the Fermi level within 0.5 eV of the gap. At 600 and 900 K it is still rising at one of those limits.", "The remaining notes are on the crystal's structure and ground state.", "Learned potentials relaxed some other structures of this formula and put them higher, and DFT didn't calculate them, so one may still be lower.", "In r²SCAN, a gap as narrow as this crystal's is often half the real one, or less."]}, "run_times": {"this_property": ["r²SCAN+SOC single point with band energies, 3 runs (3 atoms, 7×7×7 k-mesh): from 8 s (bands at 35 k-points) to 19 s (bands at 140 k-points) on 4 vCPUs (Intel Xeon), summing to 39 s.", "BoltzTraP2, band interpolation and Boltzmann transport (3 atoms, 12 bands, 167 irreducible k-points): 13 s on 4 vCPUs (AMD EPYC).", "BoltzTraP2, band interpolation and search for valleys (3 atoms, 12 bands, 167 irreducible k-points): 6 s on 4 vCPUs (AMD EPYC).", "Together these used 3.9 vCPU-minutes."]}}